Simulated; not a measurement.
{"formula": "Sr11Ir4O24", "space_group": "I4_1/a", "property": "band gap", "method": {"name": "HSE06, without phonons or spin–orbit coupling", "program": "dft", "known_error": "In our one test on a magnet of a 4d or 5d metal HSE06's gap was about 2 eV wider than the measured one, and in 44 magnetic insulators of 3d metals it missed by 0.7 eV on average."}, "notes": ["The least direct gap is taken within one spin.", "HSE06's band edges were sought on its k-mesh, at points where the ground state's bands lie at or near their edges, and where its own levels pointed to a narrower gap. So a place that symmetry doesn't fix is usually taken from those bands, and is only rough.", "HSE06 with spin–orbit coupling isn't set up here for magnets.", "Spin–orbit coupling, which is left out, may change this gap.", "Coordinates of k are in the reciprocal axes of the conventional cell.", "The remaining notes are on the crystal's structure and ground state.", "Without a U, r²SCAN can turn an insulating oxide or halide with moments into a metal.", "The magnetic orders were compared without spin–orbit coupling, which is strong on Ir, and can change which is lowest.", "r²SCAN can give a metal moments that are too large, or that the real one lacks, and can choose the wrong order."], "caution": "Some of these results are doubtful; see the notes after them.", "structure": {"origin_choice": 2, "cell": {"a": 11.691, "c": 16.074}, "sites": [["Sr", "4a", 0, 0.25, 0.125], ["Sr", "8e", 0, 0.25, 0.3622], ["Sr", "16f", 0.0261, 0.0383, 0.7182], ["Sr", "16f", 0.2058, 0.014, 0.1367], ["Ir", "8c", 0, 0, 0], ["Ir", "8d", 0, 0, 0.5], ["O", "16f", 0.0121, 0.4753, 0.1183], ["O", "16f", 0.0785, 0.4229, 0.5864], ["O", "16f", 0.0957, 0.1269, 0.4772], ["O", "16f", 0.1061, 0.4346, 0.4221], ["O", "16f", 0.1135, 0.1166, 0.998], ["O", "16f", 0.1207, 0.3856, 0.9815]], "relaxed_in": "r²SCAN", "starting_structure": "a guess, made by putting other elements into another crystal's structure, and relaxing or resizing it with learned potentials"}, "values": {"band_gap_eV": 0.6, "gap_type": "between opposite spins", "valence_top_at": "zone-boundary point k = (0, 0, 1)", "conduction_bottom_at": "Γ", "least_direct_gap_eV": 0.74, "least_direct_gap_at": "near k = (0, 0, 0.67)", "band_gap_with_spin_orbit_eV": null}, "ground_state": {"method": "r²SCAN", "program": "dft", "energy_above_hull_meV_per_atom": 0, "band_gap_eV": 0.0, "band_gap_with_spin_orbit_eV": 0.0, "magnetic_order": "ferrimagnetic", "kind_of_order_is_decided_in_this_method": false}, "notes_on_the_results": {"notes": ["The valence top is in the minority spin, and the conduction bottom in the other.", "HSE06's state is the lower of two that were found with the d or f orbitals filled differently, by 5 meV per atom.", "HSE06 can hold up moments and open a false gap in a compound of a 4d or 5d metal that is really a metal, as many ruthenates and molybdates are.", "The structure was relaxed as a metal's, since r²SCAN leaves it no gap.", "The remaining notes are on the crystal's structure and ground state.", "The magnetic order is undecided, since the lowest states are too close to rank with confidence.", "In its magnetic order, a distortion shifts atoms by up to 0.02 Å, which is averaged out in the structure that is given."]}, "run_times": {"this_property": ["HSE06 single point with band energies (78 atoms, 4 k-points, bands at 3 k-points, spin-polarised): 3.8 min on 32 vCPUs (AMD EPYC).", "PBEsol+U single point, 6 runs (78 atoms, 4 k-points, spin-polarised): 24 to 46 s each on 16 vCPUs, summing to 3.1 min.", "PBEsol+U search for the lowest filling of the orbitals (78 atoms, 4 k-points, spin-polarised, light settings): 20 min on 16 vCPUs (AMD EPYC).", "HSE06 single point with band energies, 2 runs (78 atoms, 4 k-points, spin-polarised): 34 min (bands at 3 k-points) and 43 min (bands at 7 k-points) on 32 vCPUs (AMD EPYC).", "Together these used 49 vCPU-hours."]}}